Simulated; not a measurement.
{"formula": "KAgSe", "space_group": "P4/nmm", "property": "spin–orbit splittings at the band edges", "method": {"name": "r²SCAN with spin–orbit coupling", "program": "dft", "known_error": "In our tests on 11 semiconductors with no atom heavier than tellurium, r²SCAN's split-off energies were typically 5% under the measured ones (in Carrier and Wei, arXiv:cond-mat/0403409), while its gaps are usually too narrow, and its spin splittings have had only one test against measurement (Sakano et al., arXiv:1205.3005)."}, "notes": ["The bands, and so the gap, were made self-consistent with spin–orbit coupling, with no atom moved.", "The crystal has an inversion, which with time reversal keeps every level twofold, so no band's spins are split.", "The remaining notes are on the crystal's structure and ground state.", "A real form can lie above another if it is made at high pressure or temperature. DFT can also misrank two forms, as r²SCAN puts rutile above anatase, and hcp Co above bcc.", "r²SCAN+rVV10 puts Cu's and Ag's filled d levels too high, so such a compound's gap is typically 0.6 to 1.1 eV too narrow, and can close."], "caution": "The crystal's structure or ground state is in some doubt; see the notes after the results.", "values": {"r²SCAN_gap_without_the_coupling_eV": 0.97, "r²SCAN_gap_with_the_coupling_eV": 0.9, "valence_top_at": "Γ", "conduction_bottom_at": "Γ", "valence_spin_splitting_meV": 0, "valence_spin_splitting_coefficient_α_eV_Å": 0, "conduction_spin_splitting_meV": 0, "conduction_spin_splitting_coefficient_α_eV_Å": 0}, "structure": {"origin_choice": 2, "cell": {"a": 4.463, "c": 7.643}, "sites": [["K", "2c", 0.25, 0.25, 0.34], ["Ag", "2a", 0.75, 0.25, 0], ["Se", "2c", 0.25, 0.25, 0.7808]], "relaxed_in": "r²SCAN+rVV10", "starting_structure": "a measured one from the Crystallography Open Database"}, "ground_state": {"method": "r²SCAN+rVV10", "program": "dft", "energy_above_hull_meV_per_atom": 8, "magnetic_order": "none"}, "notes_on_the_results": {"notes": ["Without the coupling, neither edge is a threefold level that lies clear of the other bands, so no split-off energy is given.", "The remaining notes are on the crystal's structure and ground state.", "The crystal lies 8 meV per atom above another structure of this formula, one built by analogy with a form of KCuSe, in space group P6_3/mmc."]}, "run_times": {"this_property": ["r²SCAN single point, 2 runs (6 atoms): 6 s (75 k-points) and 10 s (294 k-points) on 4 vCPUs (AMD EPYC).", "r²SCAN single point with band energies, 4 runs (6 atoms, 150 k-points): from 8 s (bands at 4 k-points) to 16 s (bands at 97 k-points) on 4 vCPUs (AMD EPYC), summing to 41 s.", "r²SCAN+SOC single point with band energies (6 atoms, 100 k-points, with a search for the band edges over many further k-points): 9 s on 16 vCPUs (AMD EPYC).", "Together these used 6.2 vCPU-minutes."]}}